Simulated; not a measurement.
{"formula": "Y2Ir3Al", "space_group": "R-3m", "property": "Mössbauer parameters", "of": {"nucleus": "193Ir"}, "method": {"name": "r²SCAN", "program": "dft", "known_error": "These runs use's own PAW data, which differ from the ground state's."}, "notes": ["Spin–orbit coupling is left out, which can move the gradients at and beside Ir. In our tests it moved some heavy elements' by next to nothing, and Bi's in Bi₂Se₃ by over half.", "Where the asymmetry is near 1, the signs and Vzz's axis say little."], "values": {"sites": {"Ir": {"isomer_shift_mm_per_s": 0.71, "quadrupole_splitting_mm_per_s": 5.29, "Vzz_1e21_V_per_m2": 29.9, "asymmetry": 0.98}}}, "structure": {"cell": {"a": 5.572, "c": 11.931}, "sites": [["Y", "6c", 0, 0, 0.3726], ["Ir", "9d", 0.5, 0, 0.5], ["Al", "3a", 0, 0, 0]], "relaxed_in": "r²SCAN", "starting_structure": "a calculated one from the Alexandria database"}, "ground_state": {"method": "r²SCAN", "program": "dft", "energy_above_hull_meV_per_atom": 0, "magnetic_order": "none"}, "notes_on_the_results": {"notes": ["The parameters are for atoms at rest. Velocities are for the γ ray of 73 keV. The splitting has the sign of eQVzz, for the ground level's tabulated quadrupole moment Q of +751 mb (Stone, IAEA, INDC(NDS)-0833, 2021).", "At Ir the asymmetry is so near 1 that the quadrupole splitting and Vzz have no sign.", "By Löwdin's projections in the DFT code, Ir's d orbitals hold 8.10 electrons, and dxy + dx²−y² − (dxz + dyz)/2 − dz² is +0.17, with z along the axis of Vzz. These counts move charge from anions to cations, so they compare only between sites with like neighbours, and to about 0.03 electron. A positive imbalance makes Vzz more positive, but uneven p orbitals, which aren't counted, often outweigh it.", "The isomer shift is against Ir metal, from the density at the nucleus by a straight line that is fitted to the measured shifts of 7 sites. So few sites make the known error itself unsure, and five of them are complex ions, which we calculated in salts of our own choice."]}, "run_times": {"this_property": ["r²SCAN single point with electric field gradients (6 atoms, 16×16×16 k-mesh): 38 s on 4 vCPUs (Intel Xeon).", "r²SCAN single point with electric field gradients on a coarser k-mesh as a check (6 atoms, 13×13×13 k-mesh): 54 s on 4 vCPUs (Intel Xeon).", "r²SCAN single point (6 atoms, 10×10×10 k-mesh): 20 s on 4 vCPUs (AMD EPYC).", "Together these used 7.5 vCPU-minutes."]}}